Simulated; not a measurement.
{"formula": "Co2Pt", "space_group": "I4_1/amd", "property": "orbital make-up of the electronic states", "method": {"name": "r²SCAN, with Löwdin's projections of the states", "program": "our DFT code", "known_error": "In our tests on 61 crystals, our DFT code and VASP agreed within 0.05 eV on a centre and 1 point on a share nine times in ten, but another choice of orbitals often changes a share by 10 to 60% of itself, and typically moves a centre by 0.1 eV, or by 0.3 for an early metal's d and 0.7 for a metal's p."}, "notes": ["Our DFT code projects the states on free atoms' orbitals, made orthogonal by Löwdin's method, and our own script averages over energy, so counts and shares are approximate.", "A shell's centre is the mean energy of the middle 80% of its filled states, over all its element's atoms, and its marks are the means around their 10% and 90% points. Its count includes its share of the bonds, so a formally empty shell has one too.", "Energies are from the Fermi level, and states are counted down to −12 eV. A shell may have gaps between its marks, so its centre is a mean and needn't be a level. Weight in a distant band can pull a mark far out, and the centre too.", "Densities of states are of both spins, and are converged to about 5%, except beside narrow peaks and in dips. Those at the Fermi level are averaged over about 0.1 eV, so beside a steep edge they take in its tail.", "The rest of the states lies in shells that aren't named, such as most elements' outer s, or in no orbital, as between the atoms. Most metals' empty p shells aren't projected on, so their neighbours' counts and shares take in part of that weight.", "These states are calculated without spin–orbit coupling, which would split Pt 5d.", "The remaining notes are on the crystal's structure and ground state.", "r²SCAN puts the magnetic metals Cr, Fe and Co too low in energy beside many of their compounds, so one that has been made can seem unstable, most of all where that element is among its competing phases.", "r²SCAN can give a metal moments that are too large, or that the real one lacks, and can choose the wrong order."], "structure": {"origin_choice": 2, "cell": {"a": 3.725, "c": 21.702}, "sites": [["Co", "8e", 0, 0.25, 0.1252], ["Co", "8e", 0, 0.25, 0.297], ["Pt", "8e", 0, 0.25, 0.7939]], "relaxed_in": "r²SCAN", "starting_structure": "a calculated one from the Alexandria database"}, "values": {"filled_shells": {"Co 3d": {"electrons_per_atom": 7.7, "centre_eV": -2.8, "lower_mark_eV": -5.2, "upper_mark_eV": -0.8}, "Pt 5d": {"electrons_per_atom": 9.0, "centre_eV": -3.88, "lower_mark_eV": -6.1, "upper_mark_eV": -1.2}}, "states_at_the_fermi_level_per_eV_per_atom": 0.8, "mean_states_per_eV_per_atom_in_ranges_from_the_fermi_level": {"−1.5 to 0 eV": 1.14, "−0.3 to 0 eV": 0.86, "0 to 0.3 eV": 0.7, "0 to 1.5 eV": 1.02}, "shares_at_the_fermi_level_percent": {"Co 3d": 76, "Pt 5d": 15, "the rest": 10}, "states_at_the_fermi_level_per_eV_per_atom_of_its_element": {"Co 3d": 0.92, "Pt 5d": 0.35}}, "ground_state": {"method": "r²SCAN", "program": "our DFT code", "energy_above_hull_meV_per_atom": 29, "magnetic_order": "ferromagnetic"}, "notes_on_the_results": {"notes": ["Within 1.5 eV of the Fermi level the density of states, per eV and atom and averaged over about 0.1 eV, is highest (1.97) at the lower end of that range. Within 1.5 eV of the Fermi level it is lowest (0.62) at the upper end of that range."]}, "run_times": {"this_property": ["Our DFT code, r²SCAN single point with density of states (12 atoms, 10×10×10 k-mesh, 18×18×18 k-mesh for the density of states, spin-polarised): 2.0 min on 16 vCPUs (AMD EPYC)."]}}